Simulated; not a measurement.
{"material": "MnSb on 6H-SiC(0001)", "family": "contacts to silicon carbide", "design": {"semiconductor": "6H-SiC", "face": "(0001)", "contact": "MnSb"}, "method": "Our DFT code. The contact is strained by up to 7% to fit the semiconductor's face, in up to eight orientations. For each, the learned potential PET-MAD searches where the two crystals end and how their outer atoms lie. Cells are ranked by its interface energy plus its energy for straining 1 nm of the contact. The lowest four, of those within 0.4 J/m² of the lowest, are relaxed in r²SCAN with PAW at 480 eV. Each alternates semiconductor and contact, with no vacuum and two interfaces, which are searched separately. Unless the face is polar, its barrier is the mean of the two. The electrostatic potential in the semiconductor's middle places the bulk's HSE06 band edges against r²SCAN's Fermi level, and the result is the mean over the cells. A cell's k-mesh is shifted to leave out the zone's centre and its other high-symmetry points, so that r²SCAN's narrow gap holds the Fermi level back less. VASP supplied the edges' small steps from the k-mesh to the true extrema, and the valence edge's rise by spin–orbit coupling.", "check_against_measurements": {"summary": "This method failed its comparison with measurements on such contacts. Against 8 published barriers of cleanly laid or reacted contacts on bare 6H-SiC, it was 0.39 eV off (root mean square), and 0.18 eV too high on average. Seven more, on oxygen-covered 3C-SiC, were 0.71 eV too low. Over all 15, the difference between two contacts was 0.51 eV off, which is worse than the 0.41 eV of predicting none, and had the right sign in only 12 of 23 pairs that differ by 0.2 eV or more. Most compounds, and interface energies, are unchecked. The calculated gaps are 0.11 to 0.14 eV under the measured ones in Hara's thesis (Kyoto University). So these values are this method's, and aren't known to be a real contact's.", "properties": {}}, "no_result": "1 of its 1 cells gave no result, as their electrons didn't reach self-consistency, their distances or energies were impossible, or their runs were lost.", "run_times": ["structure search with the learned potential PET-MAD (166 atoms): 1,235 s on 16 vCPUs (AMD EPYC)."]}